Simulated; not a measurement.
{"property": "hyperfine couplings of a paramagnetic defect, as ESR and ENDOR would see them", "host": "α-Al₂O₃", "formula": "Al2O3", "defect": "C on a site of Al next to Ga on a site of Al", "symbol": "C_Al–Ga_Al", "charge": 0, "spin_S": "1/2", "method": "Every coupling is calculated by DFT, and not measured, in the plane-wave PAW program VASP 6.6.1 (a patched build), with the tensors as in Szász, Hornos, Marsman and Gali (Phys. Rev. B 88, 075202). Each is under its method's name: the screened hybrid HSE06; DD-PBE0, an unscreened hybrid with a share of 1/ε∞ = 0.322 of exact exchange (with ε∞ from r²SCAN in our DFT code); the meta-GGA r²SCAN; or the GGA PBEsol. With less exact exchange a trapped carrier tends to spread further. The cell has 190 sites, on r²SCAN's lattice from our DFT code, with the Γ point alone, a cutoff of 405 eV and the PAW files Al_GW, C, Ga_d_GW and O. The starting structure and the spin came from an earlier search over sites, shapes and spins, in r²SCAN and HSE06 in our DFT code. HSE06 relaxed it at that spin, aiming at forces under 0.05 eV/Å. Each method was then made self-consistent at that one structure and spin, from HSE06's orbitals. The contact term includes VASP's perturbative term for the core's polarisation at C and O, which VASP finds with a GGA's potential in every method. It leaves out the frozen core's polarisation at Al and Ga. The calculation is scalar-relativistic, with no spin–orbit coupling, and so has no g shift and no orbital term. It has no vibrations either. Nuclear spins, moments and abundances are from EasySpin's table, after Stone (IAEA INDC(NDS)-0658 and 0650).", "lab_check": "For nuclei other than transition-metal guests' own, the method passed its check against 73 measured couplings of 45 centres: HSE06's median error in a coupling's size was 7%, with 65 within 30%. DD-PBE0's was 7%, r²SCAN's 10% and PBEsol's 19%. HSE06's median error in 16 measured quadrupole couplings' sizes was 8%, and 58 of 71 centres had the point group of their source's model. Signs weren't checked, and many of the measured values were read from abstracts or from others' tables. Another 8 measured centres have no finished calculation.", "known_error": "In tests in HSE06 on a few centres, the largest coupling of the atom with the most spin changed by up to 7% in a cell twice as large (5 centres, in SiC, AlN, Si₃N₄ and HfO₂), by up to 3% with a higher cutoff and finer grids (9 centres), and by under 1% when relaxed further (10). In the first two of those tests, weaker couplings changed by up to 11% and 6%. All of those were at the Γ point. For five more centres in smaller cells of InGaZnO₄, In₂O₃ and ZnO, three of them at a mean-value point, the higher cutoff and finer grids changed none by over 4%. In narrower gaps the spin reaches further, and the errors are larger: for Se⁺ in Si, in PBEsol, 512 sites on a mesh changed the nearest Si's coupling by about 20%, and a weaker one by over a factor of two. Each PAW file was tested on a few small radicals or free ions, against all-electron X2C in PySCF in the same functional, with the coupling's operator by our own code. Each isotope below has VASP's error in a for the worst test with s-like spin, and for the worst with pure p or d spin, whose a comes from polarisation alone, where there was such a test. Those errors are percentages of the all-electron HSE06 value, and a positive one lies on the side away from zero. With p or d spin, much of r²SCAN's and PBEsol's difference from HSE06 in a is this error in the core's treatment, so b and the atoms' spins compare the functionals more fairly. The field gradients weren't tested in that way. Quadrupole couplings of B, Zn, Ga, Ge and In may be somewhat off. Searching 61 defects again, with three times the random moves, found a lower state at 7 of their 183 stable charges (4%).", "definitions": "Couplings are for H = S·A·I, with the state's whole spin S, and include the sign of the isotope's magnetic moment. The isotropic part a is the contact term. The axial part b is half of the dipolar principal value of largest size, so an axial tensor has a + 2b along its axis and a − b across it. At g = 2, 28.0 MHz splits a line by 1 mT. Vzz is the electric field gradient's principal value of largest size, and η is |Vxx − Vyy|/|Vzz|. In the methods other than HSE06, b and Vzz are from the principal values whose axes lie nearest to HSE06's. An atom's spin is the net spin, in electrons, of all the space that is nearer to it than to any other atom, so a vacancy's is shared among its neighbours. The parts by angular momentum are those within its PAW sphere, which misses much of a diffuse orbital and can take in some of a neighbour's. Places are in Å from the defect's middle. They and the axes are in the Cartesian frame of the primitive cell below. A small v is a vacancy.", "notes": ["In the search this charge was never the lowest, at any Fermi level in the gap, so it would be seen only out of equilibrium, as after light or irradiation.", "The quadrupole coupling of Al may be somewhat too small, through its PAW file."], "structure_in_HSE06": {"in_words": "One C lies between the sites, with 3 O at 1.38 to 1.39 Å. One Ga lies on a 6-fold site of Al, with 6 O at 1.79 to 2.23 Å. A 6-fold site of Al is empty, 1.14 Å from the C and 2.71 Å from the Ga. Those two atoms are 3.18 Å apart.", "atoms_as_element_x_y_z_spin": ["C 0.02 -0.89 0.96 0.67", "Ga -0.03 1.77 -0.78 0.01", "O 0.66 0.32 0.76 0.07", "O 0.75 -2.05 0.73 0.07", "O -1.35 -0.93 0.73 0.07", "O -0.79 0.39 -1.64 0.00", "O 1.72 1.96 -1.50 0.00", "O -0.94 3.29 -1.52 0.00", "O -1.45 1.87 0.71 0.00", "O 1.56 -0.87 -1.63 0.00", "O 0.76 3.06 0.71 0.00", "O -0.76 -2.23 -1.64 0.00", "Al 0.02 -0.90 -2.67 0.00", "O -0.75 -2.39 2.88 0.02", "O 1.71 -0.79 2.89 0.02", "O -0.91 0.54 2.89 0.02"]}, "spin_on_all_atoms_by_element": {"HSE06": {"Al": 0.04, "C": 0.67, "Ga": 0.01, "O": 0.28}, "DD-PBE0": {"Al": 0.04, "C": 0.68, "Ga": 0.01, "O": 0.27}, "r²SCAN": {"Al": 0.04, "C": 0.68, "Ga": 0.01, "O": 0.27}, "PBEsol": {"Al": 0.06, "C": 0.61, "Ga": 0.01, "O": 0.32}}, "isotopes": {"¹³C": {"I": "1/2", "γ/2π_MHz/T": 10.708, "natural_abundance_percent": 1.07, "tests_on_radicals": {"with s-like spin": {"all_electron_a_in_HSE06_MHz": 288, "VASP's_error_percent": {"HSE06": 1, "r²SCAN": 9, "PBEsol": 5}}, "with pure p spin": {"all_electron_a_in_HSE06_MHz": 83.2, "VASP's_error_percent": {"HSE06": 5, "r²SCAN": 40, "PBEsol": 19}}, "VASP's_error_in_b_in_HSE06_percent": 3}}, "⁶⁹Ga": {"I": "3/2", "γ/2π_MHz/T": 10.248, "Q_barn": 0.171, "natural_abundance_percent": 60.108, "tests_on_radicals": {"with s-like spin": {"all_electron_a_in_HSE06_MHz": 1783, "VASP's_error_percent": {"HSE06": -1, "r²SCAN": -3, "PBEsol": 0}}, "with pure p spin": {"all_electron_a_in_HSE06_MHz": -310, "VASP's_error_percent": {"HSE06": 22, "r²SCAN": 31, "PBEsol": 5}}, "VASP's_error_in_b_in_HSE06_percent": -2}}, "¹⁷O": {"I": "5/2", "γ/2π_MHz/T": -5.774, "Q_barn": -0.0256, "natural_abundance_percent": 0.038, "tests_on_radicals": {"with s-like spin": {"all_electron_a_in_HSE06_MHz": -275, "VASP's_error_percent": {"HSE06": 3, "r²SCAN": 15, "PBEsol": 6}}, "with pure p spin": {"all_electron_a_in_HSE06_MHz": -58.8, "VASP's_error_percent": {"HSE06": 5, "r²SCAN": 69, "PBEsol": 19}}, "VASP's_error_in_b_in_HSE06_percent": 2}}, "²⁷Al": {"I": "5/2", "γ/2π_MHz/T": 11.103, "Q_barn": 0.1466, "natural_abundance_percent": 100.0, "tests_on_radicals": {"with s-like spin": {"all_electron_a_in_HSE06_MHz": 640, "VASP's_error_percent": {"HSE06": -1, "r²SCAN": -5, "PBEsol": 0}}, "with pure p spin": {"all_electron_a_in_HSE06_MHz": -118, "VASP's_error_percent": {"HSE06": 4, "r²SCAN": 11, "PBEsol": -4}}, "VASP's_error_in_b_in_HSE06_percent": 0}}}, "about_the_shells": "No symmetry was imposed on the runs. The approximate point group has those of the crystal's operations that keep the nearby atoms within 0.07 Å (0.2 Å in a flexible network, if its bonds match), and the main spins and their couplings within 15%, in HSE06 or on a mesh if one was run. Spins and tensors are averaged over it, since the supercell and its k-point often have less symmetry than the defect. Where they split like nuclei by more than that, the group found is too low. A shell is the nuclei of one element that lie about as far from the defect's middle and whose principal values match within about 5% of the largest, by symmetry or by chance. Its values are their mean, and its place, neighbours and axis are those of one of them. Only the defect's own atoms, those with the most spin and the most strongly coupled are given, and none that lies nearly as close to the defect's image in the next cell. The values are for one frozen structure, whose spin can be gathered on fewer atoms than ESR finds. A real centre that hops or tunnels between like distortions shows their average, and one on another of the host's sites may differ.", "approximate_point_group": "C1", "shells": [{"nucleus": "¹³C", "count": 1, "role": "the defect's own and the one with the most spin in HSE06", "place_Å": "0.02 -0.89 0.96", "neighbours": "3 O at 1.38 to 1.39 Å", "spin_on_each_atom": {"HSE06": 0.668, "DD-PBE0": 0.679, "r²SCAN": 0.677, "PBEsol": 0.615}, "spin_in_its_sphere_in_HSE06": {"s": 0.061, "p": 0.395}, "isotropic_a_MHz": {"HSE06": 368, "DD-PBE0": 380, "r²SCAN": 423, "PBEsol": 316}, "core's_part_of_a_in_HSE06_MHz": -87.8, "axial_b_MHz": {"HSE06": 79.7, "DD-PBE0": 80.8, "r²SCAN": 83.3, "PBEsol": 72.8}, "principal_values_in_HSE06_MHz": [527, 288, 288], "axis_of_b_in_HSE06": "-0.01 -0.01 1.00"}, {"nucleus": "⁶⁹Ga", "count": 1, "role": "the defect's own", "place_Å": "-0.03 1.77 -0.78", "from_the_nearest_atom_with_the_most_spin_Å": 3.18, "neighbours": "6 O at 1.79 to 2.23 Å", "spin_on_each_atom": {"HSE06": 0.009, "DD-PBE0": 0.008, "r²SCAN": 0.01, "PBEsol": 0.013}, "spin_in_its_sphere_in_HSE06": {"s": 0.003, "p": 0.004, "d": 0.002}, "isotropic_a_MHz": {"HSE06": 62.3, "DD-PBE0": 54.2, "r²SCAN": 80.2, "PBEsol": 115}, "axial_b_MHz": {"HSE06": 3.17, "DD-PBE0": 3.02, "r²SCAN": 3.43, "PBEsol": 3.94}, "principal_values_in_HSE06_MHz": [68.6, 59.4, 58.9], "axis_of_b_in_HSE06": "0.42 -0.61 0.67", "quadrupole_coupling_eQVzz/h_MHz": {"HSE06": -29.5, "DD-PBE0": -29.9, "r²SCAN": -28.6, "PBEsol": -28.1}, "η_in_HSE06": 0.91}, {"nucleus": "¹⁷O", "count": 1, "place_Å": "-1.35 -0.93 0.73", "from_the_nearest_atom_with_the_most_spin_Å": 1.39, "neighbours": "1 C at 1.39 Å and 3 Al at 1.97 to 2.18 Å", "spin_on_each_atom": {"HSE06": 0.067, "DD-PBE0": 0.066, "r²SCAN": 0.064, "PBEsol": 0.074}, "spin_in_its_sphere_in_HSE06": {"s": 0.002, "p": 0.041}, "isotropic_a_MHz": {"HSE06": -14.5, "DD-PBE0": -15.2, "r²SCAN": -21.6, "PBEsol": -10.5}, "core's_part_of_a_in_HSE06_MHz": 8.24, "axial_b_MHz": {"HSE06": -13.7, "DD-PBE0": -13.8, "r²SCAN": -13.7, "PBEsol": -13.4}, "principal_values_in_HSE06_MHz": [-42.0, -2.22, 0.71], "axis_of_b_in_HSE06": "0.31 -0.08 0.95", "quadrupole_coupling_eQVzz/h_MHz": {"HSE06": -9.09, "DD-PBE0": -9.19, "r²SCAN": -9.12, "PBEsol": -8.54}, "η_in_HSE06": 0.22}, {"nucleus": "¹⁷O", "count": 1, "place_Å": "0.66 0.32 0.76", "from_the_nearest_atom_with_the_most_spin_Å": 1.38, "neighbours": "1 C at 1.38 Å, 2 Al at 1.95 to 2.15 Å and 1 Ga at 2.23 Å", "spin_on_each_atom": {"HSE06": 0.068, "DD-PBE0": 0.067, "r²SCAN": 0.064, "PBEsol": 0.074}, "spin_in_its_sphere_in_HSE06": {"s": 0.002, "p": 0.041}, "isotropic_a_MHz": {"HSE06": -14.6, "DD-PBE0": -15.1, "r²SCAN": -21.9, "PBEsol": -11.4}, "core's_part_of_a_in_HSE06_MHz": 8.19, "axial_b_MHz": {"HSE06": -13.7, "DD-PBE0": -13.7, "r²SCAN": -13.5, "PBEsol": -13.1}, "principal_values_in_HSE06_MHz": [-41.9, -2.28, 0.5], "axis_of_b_in_HSE06": "-0.22 -0.23 0.95", "quadrupole_coupling_eQVzz/h_MHz": {"HSE06": -9.05, "DD-PBE0": -9.15, "r²SCAN": -9.07, "PBEsol": -8.48}, "η_in_HSE06": 0.22}, {"nucleus": "¹⁷O", "count": 1, "place_Å": "0.75 -2.05 0.73", "from_the_nearest_atom_with_the_most_spin_Å": 1.39, "neighbours": "1 C at 1.39 Å and 3 Al at 1.96 to 2.17 Å", "spin_on_each_atom": {"HSE06": 0.067, "DD-PBE0": 0.065, "r²SCAN": 0.064, "PBEsol": 0.073}, "spin_in_its_sphere_in_HSE06": {"s": 0.002, "p": 0.041}, "isotropic_a_MHz": {"HSE06": -14.2, "DD-PBE0": -14.8, "r²SCAN": -21.3, "PBEsol": -10.4}, "core's_part_of_a_in_HSE06_MHz": 8.19, "axial_b_MHz": {"HSE06": -13.7, "DD-PBE0": -13.7, "r²SCAN": -13.7, "PBEsol": -13.4}, "principal_values_in_HSE06_MHz": [-41.5, -1.97, 0.94], "axis_of_b_in_HSE06": "-0.10 0.29 0.95", "quadrupole_coupling_eQVzz/h_MHz": {"HSE06": -9.04, "DD-PBE0": -9.13, "r²SCAN": -9.06, "PBEsol": -8.49}, "η_in_HSE06": 0.23}, {"nucleus": "²⁷Al", "count": 2, "place_Å": "2.35 -2.16 -0.73", "from_the_nearest_atom_with_the_most_spin_Å": 3.15, "neighbours": "6 O at 1.75 to 2.17 Å", "spin_on_each_atom": {"HSE06": 0.007, "DD-PBE0": 0.007, "r²SCAN": 0.007, "PBEsol": 0.009}, "spin_in_its_sphere_in_HSE06": {"s": 0.002, "p": 0.002, "d": 0.001}, "isotropic_a_MHz": {"HSE06": 14.2, "DD-PBE0": 13.1, "r²SCAN": 15.3, "PBEsol": 20.0}, "axial_b_MHz": {"HSE06": 1.39, "DD-PBE0": 1.35, "r²SCAN": 1.41, "PBEsol": 1.54}, "principal_values_in_HSE06_MHz": [17.0, 12.9, 12.7], "axis_of_b_in_HSE06": "0.79 -0.04 -0.61", "quadrupole_coupling_eQVzz/h_MHz": {"HSE06": -8.45, "DD-PBE0": -8.52, "r²SCAN": -8.14, "PBEsol": -8.16}, "η_in_HSE06": 0.95}, {"nucleus": "¹⁷O", "count": 1, "place_Å": "-0.75 -2.39 2.88", "from_the_nearest_atom_with_the_most_spin_Å": 2.56, "neighbours": "4 Al at 1.84 to 1.97 Å", "spin_on_each_atom": {"HSE06": 0.019, "DD-PBE0": 0.019, "r²SCAN": 0.019, "PBEsol": 0.021}, "spin_in_its_sphere_in_HSE06": {"s": 0.001, "p": 0.011}, "isotropic_a_MHz": {"HSE06": -7.79, "DD-PBE0": -7.93, "r²SCAN": -9.0, "PBEsol": -7.29}, "core's_part_of_a_in_HSE06_MHz": 1.9, "axial_b_MHz": {"HSE06": -2.97, "DD-PBE0": -2.98, "r²SCAN": -3.21, "PBEsol": -2.99}, "principal_values_in_HSE06_MHz": [-13.7, -4.9, -4.72], "axis_of_b_in_HSE06": "0.48 0.77 -0.42", "quadrupole_coupling_eQVzz/h_MHz": {"HSE06": 2.53, "DD-PBE0": 2.54, "r²SCAN": 2.45, "PBEsol": 2.37}, "η_in_HSE06": 0.52}, {"nucleus": "¹⁷O", "count": 1, "place_Å": "1.71 -0.79 2.89", "from_the_nearest_atom_with_the_most_spin_Å": 2.57, "neighbours": "4 Al at 1.84 to 1.97 Å", "spin_on_each_atom": {"HSE06": 0.017, "DD-PBE0": 0.017, "r²SCAN": 0.017, "PBEsol": 0.019}, "spin_in_its_sphere_in_HSE06": {"s": 0.001, "p": 0.01}, "isotropic_a_MHz": {"HSE06": -6.51, "DD-PBE0": -6.62, "r²SCAN": -7.65, "PBEsol": -6.2}, "core's_part_of_a_in_HSE06_MHz": 1.7, "axial_b_MHz": {"HSE06": -2.71, "DD-PBE0": -2.72, "r²SCAN": -2.94, "PBEsol": -2.74}, "principal_values_in_HSE06_MHz": [-11.9, -3.9, -3.7], "axis_of_b_in_HSE06": "0.91 -0.01 0.41", "quadrupole_coupling_eQVzz/h_MHz": {"HSE06": 2.61, "DD-PBE0": 2.62, "r²SCAN": 2.52, "PBEsol": 2.44}, "η_in_HSE06": 0.5}], "agreement_between_methods": {"about": "Each is against HSE06. The overlap is 1 − Σ|s − s′|/Σ(|s| + |s′|) over all atoms, and is 1 where their spins are the same. The counts and the mean are over the shells above that have a principal value of 5 MHz or more in HSE06, and the mean is of the changes' sizes, in the principal value whose axis lies nearest to that of HSE06's largest.", "DD-PBE0": {"overlap_of_the_atoms'_spins": 0.99, "shells_with_the_same_sign_of_a": "8 of 8", "same_strongest_shell": true, "mean_change_in_the_largest_principal_value_percent": 4}, "r²SCAN": {"overlap_of_the_atoms'_spins": 0.99, "shells_with_the_same_sign_of_a": "8 of 8", "same_strongest_shell": true, "mean_change_in_the_largest_principal_value_percent": 15}, "PBEsol": {"overlap_of_the_atoms'_spins": 0.95, "shells_with_the_same_sign_of_a": "8 of 8", "same_strongest_shell": true, "mean_change_in_the_largest_principal_value_percent": 21}}, "host_crystal": {"space_group": "R-3c", "primitive_cell_Å": ["-4.7596 0.0000 0.0000", "2.3798 -4.1219 0.0000", "-2.3798 1.3740 4.3321"], "supercell_matrix": [[-2, -3, -1], [0, 2, -1], [3, 0, -1]], "nearest_image_Å": 12.7}, "run_times": ["a rough start in PBEsol or PBEsol+U, an HSE06 relaxation, and the couplings in HSE06 and then in the three other methods, in VASP (190 atoms): 3,736 s on 16 vCPUs (AMD EPYC)."]}